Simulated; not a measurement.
{"step": "CNH* → CN* + H*", "face": "NiSi(111)", "about": "Part of a network of reactions for the thermal atomic layer deposition of NiSi on itself. The slab was cut from the crystal at rev-vdW-DF2's lattice (a = 5.156, b = 3.364, c = 5.600 Å), and is 8.2 Å thick, with its lowest 57% of atoms held and Ni and Si outermost. In rev-vdW-DF2 it had the lowest surface energy, by only 1 to 3%, of 39 endings of 9 low-index faces that aren't polar, each in its smallest cell, at chemical potentials midway between those of the film's equilibria with its two neighbouring solids. In rev-vdW-DF2's tests of this slab with Cl, CO and an adatom, a finer k-mesh than the energies' moved an energy of adsorption by up to 0.01 eV (0.8%), a wider cell (where the site was the same) by 0.009 eV (0.7%), and more held layers by 0.03 eV (2.3%), where the percentages are of those energies' mean size.", "method": "Plane-wave PAW DFT in our DFT code. rev-vdW-DF2 made the structures and vibrations, from starts that learned potentials proposed, and r²SCAN+rVV10, optB88-vdW and RPBE are single points on those structures. optB88-vdW is close kin to rev-vdW-DF2, so their agreement shows little, and RPBE has no dispersion, so it binds large fragments too weakly. A star marks what is adsorbed. Each fragment is alone in its cell on a clean face, where a film that grows is crowded and rough. Energies are electronic, with no zero-point energy unless they say so. The slab is Ni42Si48, with its lowest 51 atoms held, in a cell of 1.16 nm² by 25 Å, with a dipole correction. Its k-mesh is 2×2 shifted for structures and 3×3 shifted for energies, which are extrapolated from a Gaussian smearing of 0.2 eV. Each energy had a search for lower electronic states. rev-vdW-DF2's also tested for a magnet, and the other methods have spin only where it found one. Wavenumbers are with the slab held still, so by the reduced mass the stretch of a bond to one of its atoms is too low, by up to about half where that atom is much the lighter. Reactants and products are each at their lowest found, and apart, from runs that aren't among those timed here. Atoms count as bonded within 1.22 times the sum of their covalent radii plus 0.1 Å, and hollows of different stacking aren't told apart.", "search": "The learned potential PET-MAD began 18 scans and 40 guesses with the bonds half made, and refined the lowest, which it also tried at 24 other places. Another learned potential climbed from 32 copies of the lowest tops. DFT tried 3 of the lowest paths, and a lower one may exist. Moves between sites and conformers are taken to be faster than the step. One calculator jumped between all these structures, which is the likely cause of any warning on its trajectory's energy.", "known_errors": ["Against 15 barriers of small molecules on Ru, Rh, Ir and NiAl, derived from measurements (three are those of functionals that match molecular beams, one of them RPBE), the mean absolute error was 0.41 eV (46% of the mean size) in rev-vdW-DF2, 0.50 (55%) in r²SCAN+rVV10, 0.35 (39%) in optB88-vdW and 0.16 (18%) in RPBE. On average rev-vdW-DF2 put the 7 from the gas 0.56 eV (77%) too low, the 5 splittings on the surface 0.29 eV (31%) too low and the 3 recombinations 0.28 eV (22%) too high. In rev-vdW-DF2, 29 differences between them of over 0.2 eV (0.87 on average) were 58% off, and 86% had the right sign. So rev-vdW-DF2 missed our pass mark (0.2 eV and 25%, with differences under 50% off and 85% right in sign). RPBE met it. Trends between faces are barely tested. No measured case had a halogen, a precursor or a large ligand, or was on Mo or a silicide.", "A random 162 steps were searched again on PET-MAD alone, about three times as hard and from another seed. In rev-vdW-DF2 its top was over 0.1 eV lower (about 14% of a typical barrier) in 24, and that much higher in 11. Only 10 of the lower ones were converged saddles that lead to the products, and those were at most 0.5 eV lower.", "As a test of the program alone, VASP made r²SCAN+rVV10 single points on the same structures for 1099 steps of smaller fragments without spin. Its barriers differed from our DFT code's by a mean 0.004 eV (0.6% of their mean size), and by at most 0.03."], "outcome": "The top is a saddle that was converged on DFT's forces, with a negative curvature along its mode. DFT relaxations from its two sides gave the structures before and after it. Those could stop at 0.05 eV/Å, so either may be a shelf and no true minimum.", "top_above_the_reactants_eV": {"rev-vdW-DF2": 1.16, "r²SCAN+rVV10": 1.21, "optB88-vdW": 1.16, "RPBE": 1.2, "range": "0.05 eV, 4% of their mean size (0.05 eV without RPBE)"}, "reaction_energy_eV": {"rev-vdW-DF2": -0.26, "r²SCAN+rVV10": -0.31, "optB88-vdW": -0.29, "RPBE": -0.17, "range": "0.14 eV, 54% of their mean size (0.05 eV without RPBE)", "signs": "agree"}, "rates": {"about": "By transition-state theory, at kT/h over the highest in free energy of the top and the two sides, with no tunnelling, diffusion or count of equivalent paths. Where two fragments meet, a constant is per site, and is to be multiplied by both coverages. The adsorbate's atoms vibrate harmonically on a rigid slab, with imaginary modes and those under 50 cm⁻¹ raised to that, which understates the entropy of what is loosely bound.", "°C": [200, 300, 400], "forward": {"rev-vdW-DF2_zero_point_change_to_the_top_eV": -0.17, "rev-vdW-DF2_prefactor_over_the_top_at_300_°C_per_s": "8.1e+12", "log10_rate_constant_per_s": {"rev-vdW-DF2": [2.3, 4.2, 5.5], "r²SCAN+rVV10": [1.7, 3.7, 5.1], "optB88-vdW": [2.3, 4.2, 5.5], "RPBE": [1.9, 3.8, 5.2], "range": [0.6, 0.5, 0.4], "range_without_RPBE": [0.6, 0.5, 0.4]}}, "backward": {"rev-vdW-DF2_zero_point_change_to_the_top_eV": -0.07, "rev-vdW-DF2_prefactor_over_the_top_at_300_°C_per_s": "1.3e+13", "log10_rate_constant_per_s": {"rev-vdW-DF2": [-1.3, 1.3, 3.1], "r²SCAN+rVV10": [-2.4, 0.4, 2.3], "optB88-vdW": [-1.5, 1.1, 2.9], "RPBE": [-0.7, 1.8, 3.5], "range": [1.7, 1.4, 1.2], "range_without_RPBE": [1.1, 0.9, 0.8]}}}, "in_rev-vdW-DF2": {"apart": {"CNH*": "C to 1 Ni and 2 Si; N to 1 Si", "CN*": "C to 1 Ni and 2 Si; N to 2 Si", "H*": "H to 1 Si"}, "along_the_path": {"before": {"eV_against_the_top_on_the_structures_mesh": -0.49, "parting_N2–H3_Å": 1.04, "bonded": "C to 1 Ni and 1 Si; N to 1 Si"}, "top": {"eV_against_the_top_on_the_structures_mesh": 0.0, "parting_N2–H3_Å": 1.47, "bonded": "C to 1 Ni and 1 Si; N to 1 Si; H to 1 Si"}, "after": {"eV_against_the_top_on_the_structures_mesh": -0.75, "parting_N2–H3_Å": 2.85, "bonded": "C to 1 Ni and 1 Si; N to 1 Ni and 1 Si; H to 1 Si"}}, "at_the_top": {"bonds_to_the_slab_Å": {"C1–Ni(s)": [1.91], "C1–Si(s)": [1.91], "N2–Si(s)": [1.88], "H3–Si(s)": [1.67]}, "own_bonds_Å": {"C1–N2": 1.27}, "bader_charge_e": -1.65, "bader_charges_e": {"C1": -0.09, "N2": -1.36, "H3": -0.19}, "work_function_eV": {"clean": 4.92, "with_it": 4.88}, "d_band_centre_of_the_bonded_atoms_when_clean_eV": -2.02, "largest_move_of_a_slab_atom_Å": 0.5, "wavenumbers_cm-1": "1149i 303 317 383 434 556 927 1205 1454", "structure_Å": "C1 0.00 0.00 0.53; N2 0.46 -1.07 1.05; H3 1.92 -1.13 1.15; Si(s) 0.59 1.56 -0.41; Ni(s) -1.73 -0.29 -0.21; Si(s) -0.10 -2.42 -0.13; Si(s) 3.10 -1.25 -0.02"}}, "run_times": ["a search for a fragment's poses with the learned potential PET-MAD (93 atoms): 194 s on 16 vCPUs (Intel Xeon).", "a search for a step's saddles with the learned potential PET-MAD (93 atoms): 917 s on 16 vCPUs (AMD EPYC).", "rev-vdW-DF2 search for a saddle and its ends in our DFT code, with the learned potential PET-MAD choosing the steps, 2 runs (93 atoms): 574 to 628 s each on 16 vCPUs (AMD EPYC).", "rev-vdW-DF2 relaxation of a slab in our DFT code (90 atoms): 40 s on 16 vCPUs (AMD EPYC).", "rev-vdW-DF2 single point on a slab in our DFT code, with a search for lower electronic states, 3 runs (90 to 93 atoms): 27 to 348 s each on 16 vCPUs (AMD EPYC).", "r²SCAN+rVV10 single point on a slab in our DFT code, with a search for lower electronic states, 2 runs (90 to 93 atoms): 126 to 207 s each on 16 vCPUs (AMD EPYC).", "optB88-vdW single point on a slab in our DFT code, with a search for lower electronic states, 2 runs (90 to 93 atoms): 44 to 87 s each on 16 vCPUs (AMD EPYC).", "RPBE single point on a slab in our DFT code, with a search for lower electronic states, 2 runs (90 to 93 atoms): 29 to 53 s each on 16 vCPUs (AMD EPYC).", "searches for saddles and their ends with a learned potential, and not DFT (93 atoms): 27 s on one shared H100.", "rev-vdW-DF2 force constants of an adsorbate by finite differences in our DFT code (93 atoms): 369 s on 16 vCPUs (AMD EPYC)."]}